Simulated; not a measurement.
{"film": "amorphous In–Ga–Zn oxide (In:Ga:Zn = 1:2:1)", "defect": "an oxygen vacancy", "method": "Plane-wave PAW DFT in VASP 6.6.1, with the potentials In_d, Ga_d_GW, Zn, O and H, at 450 eV, in a periodic amorphous cell of about 72 metal atoms, made self-consistent at the one k-point (¼, ¼, ¼). Each run begins with a rough one in PBEsol, which in a charged cell gives a BRMIX warning, as it starts from neutral atoms. Every run is a single point at a structure that r²SCAN relaxed in our DFT code, in a cell that a learned potential had quenched. A defect's structure is a minimum from a search about one site. It needn't be the lowest there, nor its charge the stable one. The cell has one defect for about 100 O, and a uniform background cancels any charge. Its O are matched to the perfect film's by the least movement, which also names any vacant site, and a distance from the defect is from the nearest of that site and its H. r²SCAN and LAK are meta-GGAs, and HSE06 is a screened hybrid. A quadrupole coupling, as NMR sees it, is C_Q = eQV_zz/h, where V_zz is the largest principal value in size of the electric field gradient at the nucleus, with the atoms at rest and no spin. η is that tensor's asymmetry, from 0 to 1, and near 1 the sign of C_Q means little. Q is 2.85783 for ²H, −25.58 for ¹⁷O, 772 for ¹¹⁵In, 107 for ⁷¹Ga and 122 for ⁶⁷Zn, in mb (Pyykkö, Mol. Phys. 116, 1328, 2018), the last good to 8%. The cores are frozen, so their polarisation is left out. The atoms described are any H, any hydroxyl's O, the nearest metal to any H on metal and, where electrons are trapped, the nearby metal or pair of metals whose spheres gain most s electrons in r²SCAN. Beside an H, those must also match the metals that hold the electrons in our DFT code. If that leaves no O or no metal, the most changed one is added, which is that within 4 Å whose 1s level the defect moves most, up or down. In, Ga and Zn count as bonded to O within 2.65, 2.35 and 2.5 Å, and to H within 2.45, 2.2 and 2.25, and H to O within 1.3.", "film's_making": "The film is modelled by 8 cubic, periodic and stoichiometric cells of 171 atoms, with no surface and no hydrogen of their own. A learned potential cooled each from a melt, at 10 K/ps from 1,900 to 700 K, at no pressure. r²SCAN relaxed the cells to zero pressure, though a cube keeps a shear stress of about 1 GPa, and aged them: it put a vacancy (neutral, and +2) or a proton at each O, or a hydride beside each metal atom, relaxed, undid that and relaxed again, and kept any form that was over 0.04 eV lower with no O–O or metal–metal bond. A wider search can still find lower ones. A sputtered or ALD film isn't made so, and its structure may differ.", "known_errors": "Against PySCF's r²SCAN with all electrons in 11 small molecules, the gradients at In, Ga and Zn were on average 10 to 12% too small with the usual potentials, and 2 to 4% with semicore ones, which free the next s and p shells. With either they were about 4% too small at O, and 3% too large at H. In four cells of amorphous InGaZnO₄, semicore potentials raised In's by 10%, Ga's by 9% and Zn's by 4%. No value here is corrected for that. In five defects' cells with the usual potentials, a cutoff of 600 eV or four k-points moved an element's in r²SCAN by under 1% on average. No larger cell was tried, and no second code has repeated a film.", "lab_check": "Against seven measured couplings of Zn, Ga and O in crystalline oxides and hydroxides, r²SCAN's median miss was 20%, which misses our bar of 15%, LAK's 20% and HSE06's 18%. r²SCAN's were 20 to 26% too small at three Ga, 43% at the one Zn, and up to 17% too large at three O. With semicore potentials, which we tried afterwards, its median miss was 18%. We found none at In or H, or in a film.", "series": "Quadrupole couplings: oxygen vacancies in amorphous In–Ga–Zn oxide (In:Ga:Zn = 1:2:1)", "cell": {"name": "cell 3, site 106", "atoms_with_no_defect": "In18 Ga36 Zn18 O99", "side_Å": 12.83, "film's_density_g/cm³": 5.66}, "charge": "0", "metals_about_the_vacant_site_in_the_perfect_film": "InGa2Zn", "atoms_within_4_Å_of_the_defect_or_described_below,_by_their_numbers_in_this_cell,_xyz_in_Å": "the vacant site: 0.00 0.00 0.00; Ga 22: 1.63 -0.24 -0.03; In 2: -0.71 -0.29 -1.49; O 122: -1.99 1.34 -0.53; Ga 25: -0.77 2.29 0.59; Zn 68: -0.99 -2.03 1.23; O 133: -0.32 1.51 2.17; O 110: 0.83 -1.77 1.93; O 125: 2.26 0.84 1.38; O 155: -1.85 -2.06 -0.68; O 103: -2.17 -0.75 2.12; O 106: 2.69 0.18 -1.68; O 138: 0.29 3.15 -0.61; O 72: 0.27 -1.84 -2.68; O 120: 0.21 0.95 -3.12; O 73: 2.88 -1.68 0.17; In 15: -3.65 0.57 0.70; Ga 48: -1.71 0.83 3.26; O 107: 0.71 -3.87 0.01; In 9: 1.51 2.05 3.00; O 115: -2.14 -0.44 -3.30; In 12: 1.65 -0.51 -3.56", "nuclei": [{"nucleus": "¹⁷O of atom 133", "is": "the most changed O within 4 Å", "neighbours_(and_how_many_O_each_metal_has)": "Ga at 1.82 Å (4 O), Ga at 1.89 Å (5 O), In at 2.09 Å (5 O)", "from_the_defect_Å": 2.66, "in_the_perfect_film": "Ga at 1.84 Å (5 O), Ga at 1.87 Å (5 O), In at 2.08 Å (5 O)", "moved_from_there_Å": 0.14, "in_the_perfect_film_in_r²SCAN": {"C_Q_MHz": 6.64, "η": 0.12}, "C_Q_MHz": {"r²SCAN": 5.89, "LAK": 5.55, "HSE06": 6.09}, "η": {"r²SCAN": 0.34, "LAK": 0.37, "HSE06": 0.33}}, {"nucleus": "⁷¹Ga of atom 22", "is": "a metal with a share of the trapped electrons", "neighbours": "O at 1.89, 1.91 and 2.00 Å; nearest metal In at 2.76 Å", "from_the_defect_Å": 1.65, "in_the_perfect_film": "O at 1.84, 1.84, 1.86 and 1.90 Å; nearest metal Ga at 2.97 Å", "moved_from_there_Å": 0.23, "s_electrons_gained_in_r²SCAN": 0.1, "in_the_perfect_film_in_r²SCAN": {"C_Q_MHz": 18.7, "η": 0.57}, "C_Q_MHz": {"r²SCAN": -21.0, "LAK": -23.0, "HSE06": -21.6}, "η": {"r²SCAN": 0.98, "LAK": 0.91, "HSE06": 0.98}}, {"nucleus": "¹¹⁵In of atom 2", "is": "a metal with a share of the trapped electrons", "neighbours": "O at 2.19, 2.25, 2.25, 2.28 and 2.31 Å; nearest metal Ga at 2.76 Å", "from_the_defect_Å": 1.67, "in_the_perfect_film": "O at 2.10, 2.14, 2.17, 2.19, 2.19 and 2.22 Å; nearest metal Zn at 3.06 Å", "moved_from_there_Å": 0.47, "s_electrons_gained_in_r²SCAN": 0.08, "in_the_perfect_film_in_r²SCAN": {"C_Q_MHz": -153, "η": 0.25}, "C_Q_MHz": {"r²SCAN": -147, "LAK": -160, "HSE06": -164}, "η": {"r²SCAN": 0.34, "LAK": 0.33, "HSE06": 0.31}}], "other_atoms_within_4_Å": {"columns": "the atom (and its neighbours), its distance from the defect in Å, C_Q in MHz in the perfect film in r²SCAN, the same here in r²SCAN, LAK and HSE06, and η here in r²SCAN", "rows": ["O 122 (In3Ga) 2.46 1.58 1.76 1.75 1.78 0.20", "Ga 25 (4 O, was 5 O) 2.49 -25.4 -23.1 -23.2 -23.9 0.33", "Zn 68 (4 O, was 5 O) 2.57 -18.0 13.4 13.6 -13.6 0.98", "O 110 (Ga2Zn) 2.75 5.34 4.95 4.77 5.06 0.44", "O 125 (InGa2) 2.78 4.75 5.00 4.56 5.27 0.59", "O 155 (In2GaZn) 2.85 -3.96 -3.84 -3.74 -3.86 0.54", "O 103 (InGa2Zn) 3.13 2.22 1.97 1.83 2.04 0.64", "O 106 (In2Ga) 3.17 4.81 3.34 3.11 3.53 0.46", "O 138 (In2Ga) 3.22 4.24 4.30 3.99 4.54 0.57", "O 72 (In3Zn) 3.26 -2.94 -3.41 -3.22 -3.67 0.11", "O 120 (In4) 3.27 1.96 -1.71 -1.54 -1.87 0.76", "O 73 (Ga3) 3.34 5.41 5.37 4.99 5.64 0.82", "In 15 (6 O) 3.76 -406 -394 -392 -418 0.56", "Ga 48 (5 O) 3.77 -10.0 -13.7 -13.9 -14.2 0.58", "O 107 (In2Ga2) 3.93 2.00 2.30 -2.20 2.41 0.93", "In 9 (5 O) 3.94 288 307 303 322 0.35", "O 115 (In2Zn2) 3.96 1.83 -2.09 -1.97 -2.25 0.61", "In 12 (5 O) 3.96 -300 -301 -296 -317 0.13"]}, "run_times": ["r²SCAN ground state, with core levels and field gradients, in VASP, 2 runs (170 to 171 atoms): 579 to 829 s each on 16 vCPUs (Intel Xeon).", "LAK ground state, with core levels and field gradients, in VASP (170 atoms): 759 s on 16 vCPUs (AMD EPYC).", "HSE06 ground state, with core levels and field gradients, in VASP (170 atoms): 3,244 s on 16 vCPUs (AMD EPYC)."]}